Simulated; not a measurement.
{"formula": "Mg4Ag", "space_group": "R-3m", "property": "plasma frequency and Fermi velocity", "method": {"name": "r²SCAN", "program": "The DFT code and BoltzTraP2 26.3.1", "known_error": "In our tests on 28 metals, its plasma frequencies missed the measured ones by 13% in the median and were mostly too high, most of all in the magnets Fe and FeSn, at 1.7 and 2.6 times the measured."}, "notes": ["BoltzTraP2 interpolated the bands from 1633 irreducible k-points. The sums over the Fermi surface are at 300 K, without spin–orbit coupling. The plasma frequency is Drude's, unscreened. All electrons are taken to have one mean free path λ, which isn't calculated. Correlations that make electrons heavier are left out.", "The remaining notes are on the crystal's structure and ground state.", "Another structure of this formula, one from Alexandria in space group I4/m, lies 60 meV per atom below the crystal."], "values": {"plasma_frequency_eV": 7.17, "rms_fermi_velocity_1e5_m_per_s": 10.5, "resistivity_times_mean_free_path_1e-16_ohm_m2": 10.7, "lowest_plasma_frequency_eV": 7.04, "highest_plasma_frequency_eV": 7.44, "resistivity_times_mean_free_path_along_best_axis_1e-16_ohm_m2": 10.6, "resistivity_times_mean_free_path_along_worst_axis_1e-16_ohm_m2": 10.7}, "structure": {"cell": {"a": 3.133, "c": 37.052}, "sites": [["Mg", "6c", 0, 0, 0.2019], ["Mg", "6c", 0, 0, 0.3941], ["Ag", "3a", 0, 0, 0]], "relaxed_in": "r²SCAN", "starting_structure": "a calculated one from the Alexandria database"}, "ground_state": {"method": "r²SCAN", "program": "dft", "energy_above_hull_meV_per_atom": 96, "magnetic_order": "none"}, "notes_on_the_results": {"notes": ["The plasma frequency is 7.04 eV in the ab plane and 7.44 along c, with a root mean square of 7.17. On their own k-mesh, these sums have 0.38 states per eV and atom at the Fermi level.", "The resistivity times λ is 10.7 × 10⁻¹⁶ Ω m² in the ab plane and 10.6 along c, with a harmonic mean of 10.7."]}, "run_times": {"this_property": ["r²SCAN single point with band energies, 5 runs (5 atoms, 512 k-points): from 12 s (bands at 72 k-points) to 32 s (bands at 320 k-points) on 4 vCPUs (Intel Xeon), summing to 1.8 min.", "r²SCAN single point with band energies, 2 runs (5 atoms, 512 k-points): 12 s (bands at 1,633 k-points) and 15 s (bands at 512 k-points) on 16 vCPUs (Intel Xeon).", "BoltzTraP2, band interpolation and Boltzmann transport, 4 runs (5 atoms, 6 bands): from 10 s (512 irreducible k-points) to 22 s (1,633 irreducible k-points) on 4 vCPUs (AMD EPYC), summing to 58 s.", "Together these used 18 vCPU-minutes."]}}